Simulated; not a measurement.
{"material": "amorphous SiO₂/largely crystalline HfO₂ with an oxide layer of 75% Y and 25% Sr", "family": "dipole layers between amorphous silica and largely crystalline hafnia", "design": {"dopant": "Sr", "codopant": "Y", "share": 75}, "added_cations_1e14_per_cm2": {"Sr": 1.81, "Y": 5.44}, "method": "Learned potentials made this structure. NEP89 quenched the two films, and PET-MAD relaxed them, and then, with every mass set to 25 u, melted the middle of the stack at 5000 K, held it at 3200 K for 4.5 ps, cooled it to 1400 K in 9 ps and then to 100 K, and relaxed it. r²SCAN at 500 eV (PAW, Γ point, dipole correction) then relaxed it for up to 12 steps, towards 0.12 eV/Å. Atoms tagged 0 stayed where the potentials put them, and those tagged 2 moved as one body. The undoped stacks' and crystalline oxides' values were calculated beforehand in the DFT code, with the same PAW files. A threshold shift is the vacuum step of a blank, which is the same stack with a layer of HfO₂, less this stack's.", "check_against_measurements": "This method missed its check: for six elements, differences between mean shifts were 0.32 V off, where 0.25 was allowed and predicting no change gives 0.44. That supports a large change's direction, and not its size. The other quantities are unchecked. Measured with Sr alone, in other stacks: the most negative of five caps of unknown dose (Kirsch et al., Applied Physics Letters, 2008), whose shifts were 0.25 to 0.6 V in size (Sivasubramani et al., VLSI Symposium 2007). Measured with Y alone, in other stacks: −0.14 V for 0.1 nm of its oxide, and −0.22 V for 0.7 nm (Zheng et al., IEEE Transactions on Electron Devices, 2022).", "limits": "There is no silicon channel, gate metal or fixed charge, and the layer was put at the interface by hand. The potentials have no explicit long-range electrostatics. PET-MAD's energies favour large dipoles more than r²SCAN's do, so it probably exaggerates differences between layers. The slab's free faces can set its gap. The melt's height is fixed by an assumed volume for each oxide, which the added thickness mostly repeats.", "note": "This is one small glass. Its step scatters from glass to glass by 0.6 to 1.2 V, depending on the layer, so only the mean of many is a prediction. A state's shares are as the DFT code divides it among the atoms, and another division would give other shares.", "zero_of_the_shifts": "The blank only adds HfO₂ to HfO₂, which should shift nothing, yet its vacuum step lies 0.26 ± 0.05 V from that of the stack with no layer, for an unknown cause. So the zero of these shifts is unsure by about that much, and those from the blank were mostly more negative than the measured ones.", "threshold_shift_of_all_cells_V": {"mean": -0.587, "standard_error": 0.08, "cells": 128, "mean_from_the_stack_with_no_layer": -0.322}, "r2SCAN": {"vacuum_step_hafnia_less_silica_eV": -1.294, "slab_gap_eV": 4.017, "highest_filled_state_shares": {"O": 0.95, "Si": 0.01, "Hf": 0.03, "Sr": 0.0, "Y": 0.01}, "lowest_empty_state_shares": {"O": 0.41, "Si": 0.0, "Hf": 0.55, "Sr": 0.0, "Y": 0.04}, "threshold_shift_V": -0.276, "largest_force_left_eV_per_angstrom": 0.103, "dopants": {"Sr": {"effective_coordination_number": 5.65, "oxygen_bond_angstrom": 2.528, "share_of_its_oxygens_on_Si": 0.69, "share_of_its_oxygens_on_Hf": 0.46}, "Y": {"effective_coordination_number": 5.24, "oxygen_bond_angstrom": 2.264, "share_of_its_oxygens_on_Si": 0.45, "share_of_its_oxygens_on_Hf": 0.62}}, "Si_O_Si_bridges": 40, "oxygens_on_one_Si": 15, "O_O_bonds": 0}, "structure_from_the_learned_potentials": {"cell_angstrom": [10.5, 10.5, 29.0], "elements": "O Si Si O O Si Si O O Si O O O O O O Si Si O O O O O Si O O O O O Si O O Si Si Si O O O O O Si O Si O O Si O Si O O O O O O Si Si Si O Si O Si O O O O O Si Si Si O O O O O O O Hf O O Hf Hf O Hf O Hf O O Hf O O O Hf O O Hf O Hf O O Hf O O O O Hf O O O Hf Hf O O O Hf O Hf O Hf O O O Hf O Hf O Hf O O O Hf O O Hf O O Hf O Hf O O O Hf O O O Sr Y Y Y O O Y Y Y O O O O O O Sr O O", "tags": "0111011010010010000011001111000001011000110100110100011000110100110110001221211212112121121222211112112222122112222121112112211212111221221121221111111111111111111", "positions_angstrom": [[3.617, 1.126, 7.325], [7.429, 1.164, 13.84], [5.774, 3.102, 11.817], [9.46, 3.626, 12.307], [2.63, 7.328, 5.498], [6.719, 6.15, 12.222], [1.6, 1.042, 10.598], [6.095, 4.151, 5.735], [5.967, 6.897, 13.474], [1.507, 3.139, 6.121], [9.418, 0.23, 5.952], [1.898, 8.207, 9.931], [2.141, 4.634, 5.882], [0.182, 6.115, 5.944], [6.009, 2.972, 10.202], [10.441, 2.784, 5.789], [6.279, 2.517, 5.926], [1.749, 6.162, 6.274], [7.219, 9.412, 6.804], [8.988, 1.961, 7.875], [2.243, 10.306, 11.392], [7.511, 2.112, 15.177], [2.459, 2.173, 5.224], [8.832, 9.543, 6.905], [6.33, 4.538, 12.396], [4.331, 8.739, 10.725], [6.536, 1.944, 12.68], [9.812, 9.738, 14.8], [9.32, 8.074, 6.509], [2.61, 7.685, 8.594], [4.846, 8.746, 6.265], [6.202, 2.205, 7.524], [6.778, 5.261, 6.726], [9.557, 2.132, 11.823], [9.443, 6.507, 6.88], [8.905, 1.481, 10.446], [4.187, 3.025, 12.223], [1.699, 2.822, 7.716], [9.465, 6.393, 8.512], [7.808, 2.2, 5.474], [2.763, 8.792, 11.207], [5.953, 6.607, 10.828], [3.26, 8.761, 6.042], [9.442, 8.305, 10.487], [5.09, 1.649, 5.209], [9.194, 1.832, 6.25], [2.834, 1.82, 9.894], [0.539, 8.675, 15.0], [9.324, 9.931, 8.403], [8.288, 6.391, 12.339], [3.969, 6.852, 8.908], [2.619, 8.9, 7.519], [6.53, 4.688, 8.226], [2.627, 7.964, 12.515], [3.102, 3.712, 13.226], [3.077, 2.262, 8.352], [6.088, 8.315, 7.171], [6.265, 6.781, 6.681], [9.93, 6.942, 9.958], [3.877, 4.368, 14.56], [3.602, 1.123, 5.694], [0.667, 1.705, 11.778], [8.343, 5.433, 6.381], [1.749, 6.509, 7.882], [0.621, 0.808, 9.344], [0.267, 5.921, 10.773], [5.746, 3.326, 8.603], [9.538, 0.923, 9.029], [5.091, 7.582, 9.879], [5.972, 8.356, 8.804], [3.092, 10.142, 5.191], [4.138, 3.494, 8.452], [10.132, 1.918, 16.36], [0.185, 7.798, 21.785], [0.234, 9.55, 23.74], [2.023, 6.157, 20.143], [1.6, 9.548, 22.265], [9.839, 6.992, 18.557], [7.319, 8.293, 17.882], [6.848, 2.541, 22.283], [8.23, 7.743, 19.519], [5.437, 0.796, 21.795], [6.214, 4.216, 19.479], [7.008, 2.474, 20.208], [9.44, 4.292, 23.375], [8.907, 4.362, 16.754], [8.292, 9.545, 23.805], [0.886, 1.986, 18.066], [1.229, 4.024, 17.837], [7.96, 4.291, 21.997], [9.521, 2.139, 18.873], [6.848, 6.042, 22.283], [3.035, 9.546, 23.799], [8.294, 6.045, 23.805], [1.599, 2.547, 22.262], [1.861, 9.206, 20.213], [3.53, 7.83, 20.034], [2.799, 8.143, 18.119], [4.54, 0.783, 17.955], [6.852, 9.543, 22.279], [3.411, 4.955, 17.224], [0.501, 8.015, 16.521], [5.478, 2.541, 23.756], [5.433, 4.291, 21.797], [1.598, 6.048, 22.265], [2.714, 7.798, 21.981], [6.669, 3.644, 17.697], [7.963, 7.793, 21.992], [9.438, 7.794, 23.375], [2.738, 4.555, 19.172], [7.169, 6.046, 20.069], [5.434, 7.787, 21.796], [8.293, 2.541, 23.809], [9.44, 0.795, 23.374], [5.479, 6.04, 23.756], [0.754, 8.667, 18.594], [0.183, 4.296, 21.784], [5.963, 9.872, 18.336], [4.606, 9.484, 19.79], [5.084, 8.968, 16.738], [0.236, 2.547, 23.741], [2.251, 3.908, 15.92], [2.289, 1.949, 16.488], [4.182, 4.295, 23.377], [5.478, 9.544, 23.746], [9.944, 6.021, 16.568], [4.466, 6.226, 19.163], [2.717, 0.796, 21.979], [9.586, 9.531, 19.462], [4.182, 7.794, 23.377], [4.38, 3.427, 19.508], [7.485, 0.736, 18.085], [8.499, 0.728, 19.848], [2.713, 4.3, 21.981], [0.234, 6.045, 23.742], [8.286, 2.485, 17.077], [0.188, 0.801, 21.783], [4.183, 0.794, 23.376], [7.157, 9.585, 20.17], [1.983, 2.482, 19.854], [7.965, 0.794, 21.989], [4.181, 6.853, 17.062], [3.036, 2.546, 23.792], [3.036, 6.048, 23.796], [5.851, 6.435, 16.208], [6.834, 4.66, 15.151], [6.936, 8.176, 15.558], [3.7, 6.6, 13.655], [0.065, 5.521, 12.864], [0.312, 7.552, 13.857], [2.353, 5.007, 12.618], [0.527, 1.118, 14.576], [3.127, 10.134, 16.656], [3.94, 1.276, 19.954], [3.143, 7.334, 15.501], [7.034, 10.135, 14.129], [1.785, 9.804, 14.927], [0.748, 5.081, 15.284], [2.032, 2.757, 13.993], [1.289, 10.485, 17.9], [8.878, 8.826, 12.689], [8.552, 6.736, 15.445], [8.979, 1.164, 13.081]]}, "structure_after_r2SCAN": {"cell_angstrom": [10.5, 10.5, 29.0], "elements": "O Si Si O O Si Si O O Si O O O O O O Si Si O O O O O Si O O O O O Si O O Si Si Si O O O O O Si O Si O O Si O Si O O O O O O Si Si Si O Si O Si O O O O O Si Si Si O O O O O O O Hf O O Hf Hf O Hf O Hf O O Hf O O O Hf O O Hf O Hf O O Hf O O O O Hf O O O Hf Hf O O O Hf O Hf O Hf O O O Hf O Hf O Hf O O O Hf O O Hf O O Hf O Hf O O O Hf O O O Sr Y Y Y O O Y Y Y O O O O O O Sr O O", "tags": "0111011010010010000011001111000001011000110100110100011000110100110110001221211212112121121222211112112222122112222121112112211212111221221121221111111111111111111", "positions_angstrom": [[3.617, 1.126, 7.325], [7.341, 0.89, 13.709], [5.732, 2.933, 11.747], [9.326, 3.431, 12.301], [2.63, 7.328, 5.498], [6.688, 5.98, 12.101], [1.592, 0.974, 10.579], [6.095, 4.151, 5.735], [5.983, 6.789, 13.338], [1.507, 3.139, 6.121], [9.418, 0.23, 5.952], [1.937, 8.184, 9.952], [2.141, 4.634, 5.882], [0.182, 6.115, 5.944], [6.028, 2.886, 10.154], [10.441, 2.784, 5.789], [6.279, 2.517, 5.926], [1.749, 6.162, 6.274], [7.219, 9.412, 6.804], [8.988, 1.961, 7.875], [2.272, 10.265, 11.394], [7.342, 1.773, 15.076], [2.459, 2.173, 5.224], [8.832, 9.543, 6.905], [6.212, 4.396, 12.345], [4.373, 8.711, 10.744], [6.501, 1.769, 12.579], [9.708, 9.442, 14.671], [9.32, 8.074, 6.509], [2.61, 7.685, 8.594], [4.846, 8.746, 6.265], [6.202, 2.205, 7.524], [6.778, 5.261, 6.726], [9.473, 1.953, 11.802], [9.443, 6.507, 6.88], [8.837, 1.375, 10.408], [4.15, 2.794, 12.109], [1.699, 2.822, 7.716], [9.465, 6.393, 8.512], [7.808, 2.2, 5.474], [2.803, 8.748, 11.235], [5.9, 6.481, 10.743], [3.26, 8.761, 6.042], [9.575, 8.256, 10.462], [5.09, 1.649, 5.209], [9.194, 1.832, 6.25], [2.813, 1.783, 9.881], [0.411, 8.354, 14.841], [9.324, 9.931, 8.403], [8.261, 6.176, 12.104], [3.969, 6.852, 8.908], [2.619, 8.9, 7.519], [6.53, 4.688, 8.226], [2.705, 7.883, 12.526], [3.048, 3.465, 13.098], [3.077, 2.262, 8.352], [6.088, 8.315, 7.171], [6.265, 6.781, 6.681], [9.982, 6.859, 9.956], [3.811, 4.063, 14.448], [3.602, 1.123, 5.694], [0.586, 1.557, 11.748], [8.343, 5.433, 6.381], [1.749, 6.509, 7.882], [0.62, 0.783, 9.316], [0.318, 5.789, 10.703], [5.746, 3.326, 8.603], [9.537, 0.91, 9.008], [5.092, 7.556, 9.864], [5.972, 8.356, 8.804], [3.092, 10.142, 5.191], [4.138, 3.494, 8.452], [9.944, 1.553, 16.185], [-0.04, 7.363, 21.569], [0.009, 9.114, 23.524], [1.824, 5.74, 19.932], [1.375, 9.112, 22.049], [9.658, 6.582, 18.363], [7.131, 7.856, 17.689], [6.623, 2.106, 22.067], [8.043, 7.318, 19.324], [5.212, 0.36, 21.579], [6.002, 3.8, 19.286], [6.812, 2.05, 19.994], [9.215, 3.857, 23.159], [8.763, 3.981, 16.63], [8.067, 9.11, 23.589], [0.698, 1.591, 17.853], [1.068, 3.62, 17.638], [7.735, 3.856, 21.781], [9.356, 1.698, 18.71], [6.623, 5.607, 22.067], [2.81, 9.11, 23.583], [8.069, 5.61, 23.589], [1.374, 2.112, 22.046], [1.669, 8.785, 20.013], [3.34, 7.398, 19.838], [2.616, 7.722, 17.924], [4.389, 0.392, 17.763], [6.627, 9.108, 22.063], [3.268, 4.532, 17.082], [0.329, 7.656, 16.338], [5.253, 2.106, 23.54], [5.208, 3.855, 21.581], [1.373, 5.612, 22.049], [2.489, 7.363, 21.765], [6.489, 3.278, 17.507], [7.738, 7.358, 21.776], [9.213, 7.359, 23.159], [2.549, 4.116, 19.002], [6.978, 5.621, 19.864], [5.209, 7.351, 21.58], [8.068, 2.106, 23.592], [9.216, 0.359, 23.158], [5.254, 5.604, 23.54], [0.563, 8.265, 18.396], [-0.042, 3.861, 21.568], [5.792, 9.451, 18.137], [4.407, 9.056, 19.563], [4.904, 8.561, 16.542], [0.011, 2.112, 23.525], [2.107, 3.562, 15.742], [2.071, 1.555, 16.24], [3.956, 3.86, 23.161], [5.253, 9.108, 23.53], [9.774, 5.639, 16.403], [4.292, 5.8, 18.997], [2.492, 0.36, 21.763], [9.386, 9.1, 19.26], [3.957, 7.359, 23.161], [4.185, 2.974, 19.301], [7.316, 0.314, 17.888], [8.314, 0.297, 19.66], [2.488, 3.864, 21.765], [0.009, 5.61, 23.526], [8.119, 2.1, 16.951], [-0.037, 0.366, 21.567], [3.958, 0.359, 23.16], [6.957, 9.152, 19.963], [1.779, 2.063, 19.662], [7.74, 0.358, 21.772], [3.999, 6.437, 16.883], [2.811, 2.111, 23.576], [2.811, 5.613, 23.58], [5.626, 6.075, 15.923], [6.7, 4.269, 15.022], [6.771, 7.797, 15.344], [3.69, 6.333, 13.516], [0.008, 5.27, 12.759], [0.195, 7.28, 13.664], [2.331, 4.784, 12.499], [0.471, 0.8, 14.446], [2.968, 9.736, 16.501], [3.721, 0.833, 19.745], [2.91, 6.843, 15.348], [6.934, 9.857, 13.913], [1.672, 9.447, 14.772], [0.596, 4.73, 15.118], [1.957, 2.502, 13.819], [1.127, 10.097, 17.741], [8.748, 8.595, 12.578], [8.397, 6.337, 15.258], [8.911, 0.936, 13.017]]}, "run_times": ["melt and quench of 2 cells with the learned potential PET-MAD, 64 runs (163 atoms): 2,223 to 6,086 s each on 4 vCPUs (AMD EPYC, Intel Xeon).", "r²SCAN relaxation, 128 runs (163 atoms): 107 to 1,267 s each on 16 vCPUs (AMD EPYC, Intel Xeon).", "HSE06 single point, 4 runs (163 atoms): 440 to 743 s each on 16 vCPUs (AMD EPYC)."]}